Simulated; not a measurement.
{"formula": "HfVCu2Ge4", "space_group": "P4mm", "property": "magnetic ground state among collinear orders", "method": {"name": "r²SCAN", "program": "dft", "known_error": "On metals of V to Ni other than oxides and halides in our tests, it told rightly whether a magnet has a net moment or is an antiferromagnet in 82 of 96, made strong magnets' net moments 14% too large on average, and gave moments to 13 of 22 that have no magnetic order. Its competing phases and elements may have used any of our builds. Put on one zero, their energies agreed within 0.13 meV per atom in nine of ten, but about one magnetic run in fifty ended in another state."}, "notes": ["The moments are spins alone, and a site's is that within a sphere whose radius is about 0.4 of its atom's shortest bond.", "The values with spin–orbit coupling rest on a further run, with no atom moved and the spins started along c. All the others leave it out.", "Moments that are too large can reverse the polarisation's sign, as they do in iron.", "In our tests r²SCAN made most magnetic metals' net moments too large, a few by over half. A weak moment can be several times too large, and even a large one may not be real."], "caution": "Some of these results are doubtful; see the notes after them.", "structure": {"cell": {"a": 3.68, "c": 8.883}, "sites": [["Hf", "1a", 0, 0, 0], ["V", "1b", 0.5, 0.5, 0.4615], ["Cu", "2c", 0.5, 0, 0.722], ["Ge", "1a", 0, 0, 0.5403], ["Ge", "1b", 0.5, 0.5, 0.9062], ["Ge", "2c", 0.5, 0, 0.2451]], "relaxed_in": "r²SCAN", "starting_structure": "a calculated one from the Open Quantum Materials Database"}, "values": {"magnetic_order": "ferromagnetic", "kind_of_order_is_decided_in_this_method": false, "net_moment_μB_per_formula_unit": 0.07, "magnetisation_T": 0.007, "site_moments_μB": {"V": 0.12}, "spin_polarisation_at_fermi_level_percent": -10, "with_spin_orbit": {"sizes_of_spin_moments_μB": {"V": 0.15}, "net_spin_moment_μB_per_formula_unit": 0.1}, "without_it_on_the_same_k_points": {"sizes_of_spin_moments_μB": {"V": 0.17}, "net_spin_moment_μB_per_formula_unit": 0.12}, "list_of_orders": [{"order": "spins opposed in all of the V–V pairs at 8.88 Å", "energy_meV_per_magnetic_atom": -0.5}, {"order": "parallel spins", "energy_meV_per_magnetic_atom": 0}, {"order": "no moments", "energy_meV_per_magnetic_atom": 1.4}]}, "ground_state": {"method": "r²SCAN", "program": "dft", "energy_above_hull_meV_per_atom": 51}, "notes_on_the_results": {"notes": ["By their coarse meshes of k-points, the list's energies can be several meV off.", "The polarisation is averaged over about 0.1 eV, and is negative since it favours the minority spin.", "The magnetic order is undecided, since the lowest states are too close to rank with confidence. The values are for one of them. DFT often gives a metal weak moments that the real one lacks, so this one's may not be real.", "No state is clearly lower than this one, of those found from seven collinear starts. The list's distances and energies, per V, are from rougher runs with fewer k-points, on the structure relaxed from parallel spins. With the two compared states relaxed and with the full k-points, the lowest of them lies 0.2 meV per V below this state, which is too little to count."]}}